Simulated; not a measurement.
{"property": "adsorption energy", "adsorbate": "MeOH", "adsorbate_name": "methanol", "adsorbate_formula": "CH4O", "surface": "bare Re(0001)", "series": ["Adsorption of water and the alcohols, ROH, on bare Re(0001), changing the group R", "Adsorption of MeOH on the close-packed faces of bare metals, changing the metal"], "definition": "The energy of the slab with one adsorbate, less those of the relaxed clean slab and the free adsorbate, so that a negative one means binding. It has no zero-point, thermal or spin–orbit term.", "method": "Plane-wave PAW DFT, with a dipole correction and Gaussian smearing of 0.2 eV, extrapolated to none. r²SCAN+rVV10 relaxed the slabs at a cutoff of 570 eV with a shifted 2×2 mesh, and their energies are single points with a Γ-centred 3×3 mesh. rev-vdW-DF2, vdW-DF2 and RPBE each relaxed the lowest structure and its references again, with no search of its own (so a looser form may be lower in it) and with the slab scaled to its own lattice, at 510 eV (570 for vdW-DF2). The free adsorbate is in a box, at Γ with 0.01 eV of smearing. The DFT code's cutoffs are the middle of a smooth edge, and its single points have its search for lower electronic states. The slab's runs have no spin.", "slab": "The slab was cut from the bulk crystal, with 4 atomic layers. The lowest 2 are held at the bulk's places. Its cell has 64 Re, and one adsorbate on one side, which is 0.95 per nm².", "search": "The learned potential PET-MAD with D3 and another learned potential proposed poses from 208 starts and 48 further moves. DFT took a few steps in 10 trials, and went on to relax 4. The search was for the whole molecule, and didn't look for its reactions, whose products may lie much lower. Starts were put in contact, so a barrier may lie between the gas and a structure here.", "known_errors": "Against 16 measured energies of NH₃ and small organic molecules on Cu, Ag, Au and Pt, r²SCAN+rVV10 failed our check. It missed them by 0.22 eV on average (31% of their mean), always binding too strongly, and changes between like cases by 0.22 eV (42%). The other methods' errors in the energies were 11% in rev-vdW-DF2, 34% in vdW-DF2 and 55% in RPBE (4 cases). Against the RPA on its own structures, on Cu, Ru, Mo and TiN, r²SCAN+rVV10 bound molecules more strongly by 0.42 eV on average (44%, in 38 cases), and atoms and radicals by 0.45 eV (12%, in 17). rev-vdW-DF2 did so by 21% and 13%. In 70 random cases, two searches that were at least as thorough as this one differed by over 0.05 eV in five (by up to 1.2 eV, or about 50%), and in a sixth only one of them found a minimum with the molecule whole. So a lower structure is missed in a few per cent or more. In 25 cases, 1.3 to 2 times the area moved the energy by 0.02 eV on average (1%), and 0.19 at most. On ten metallic faces two more held layers moved CO's and O's energies by 0.06 eV on average (2%), and by 0.13 at most.", "adsorption_energy_eV": {"r²SCAN+rVV10": -0.89, "rev-vdW-DF2": -0.74, "vdW-DF2": -0.56, "RPBE": -0.19}, "agreement": "The 4 functionals agree on the sign. They span 0.70 eV, or 79% of r²SCAN+rVV10's value.", "in_r²SCAN+rVV10": {"geometry": {"about": "A bond here is a distance within 0.4 Å of the sum of two covalent radii, or 0.3 Å with H.", "binding": "Its O is bonded to 1 Re of the surface.", "bonds_to_the_surface": {"adsorbate O (which had bonds to 1 C and 1 H) to surface Re": {"ang": [2.29], "bond_index_ICOBI": [0.23]}}, "height_of_its_lowest_O_over_the_outermost_Re_ang": 2.35, "its_most_changed_bonds_free_and_adsorbed_ang": {"C–O": [[1.42, 1.442]], "O–H": [[0.96, 0.967]], "C–H": [[1.095, 1.089], [1.088, 1.094], [1.095, 1.091]]}, "angles_free_and_adsorbed_deg": {"at its bonded O": [[108.1], [109.4]]}, "largest_move_in_the_slab_but_for_H_ang": {"Re": 0.07}, "shortest_distance_to_its_periodic_images_ang": 8.22}, "parts_of_the_energy_eV": {"straining_the_slab": 0.05, "straining_the_adsorbate": 0.02, "joining_the_two_in_those_shapes": -0.96}, "rVV10's_term_within_the_whole_eV": -0.26, "bader_charges_e": {"net_on_the_adsorbate's_atoms": 0.01, "at_its_closest_bonds_before_and_after": {"adsorbate O (which had bonds to 1 C and 1 H)": [-1.11, -1.15], "surface Re": [-0.08, 0.13]}}, "dipole_of_the_free_adsorbate_debye": 1.6, "work_function_clean_and_covered_eV": [5.11, 4.33], "d_band_centre_of_the_clean_site_from_the_fermi_level_eV": {"Re": -0.39}, "vibrations": {"about": "Harmonic and unscaled. The slab is fixed. Modes against the surface are rough, and those under 100 cm⁻¹ aren't listed.", "free_per_cm": [3829, 3113, 3035, 2982, 1507, 1494, 1472, 1373, 1172, 1082, 1041, 301], "adsorbed_per_cm": [3695, 3120, 3085, 2994, 1480, 1470, 1446, 1334, 1159, 1067, 985, 482, 277, 202, 180], "change_of_zero_point_energy_on_adsorption_eV": 0.05}, "structure": {"about": "In Å, from the slab's nearest atom, with z along the outward normal.", "cell_ang": [[11.006, 0.0, 0.0], [-5.503, 9.532, 0.0], [0.0, 0.0, 24.0]], "adsorbate": ["C 0.95 -0.54 3.11", "O -0.08 0.04 2.29", "H 0.70 -0.39 4.16", "H 0.95 -1.61 2.88", "H 1.93 -0.12 2.88", "H -0.15 0.99 2.49"], "nearest_atoms_of_the_slab": ["Re 0.00 0.00 0.00", "Re 2.77 0.00 -0.08", "Re 1.38 -2.40 -0.08", "Re -1.39 2.40 -0.08", "Re 1.39 2.40 -0.08", "Re -2.77 0.01 -0.08", "Re -1.38 -2.40 -0.08", "Re 4.13 -2.38 -0.07", "Re 0.00 -4.77 -0.07", "Re 4.12 2.38 -0.07"]}}, "as_the_other_functionals_relaxed_it": {"rev-vdW-DF2": {"lattice_longer_by_percent": 0.5, "bond_from_its_O_to_Re_ang": 2.31}, "vdW-DF2": {"lattice_longer_by_percent": 3.0, "bond_from_its_O_to_Re_ang": 2.44}, "RPBE": {"lattice_longer_by_percent": 1.2, "bond_from_its_O_to_Re_ang": 2.44}}, "orbital_levels_from_the_vacuum_eV": {"about": "An empty level within 1.2 eV of the vacuum is left out.", "r²SCAN+rVV10": {"free_adsorbate": {"highest_filled": -6.6}}}, "runs_below": "They are those on the slab with its adsorbate, and any that ran out of memory. The references' had like inputs, and are left out with their warnings. The first steps were stopped after six on purpose, which the DFT code can call a failure.", "run_times": ["relaxations with a learned potential, and not DFT (70 atoms): 7 s on one shared H100.", "search for poses with the learned potential PET-MAD-S 1.6.0 and D3 (70 atoms): 827 s on 16 vCPUs (AMD EPYC).", "r²SCAN+rVV10 first steps from several poses in the DFT code, 3 runs (70 atoms): 278 to 577 s each on 8 vCPUs (AMD EPYC).", "r²SCAN+rVV10 relaxation, 3 runs (70 atoms): 274 to 577 s each on 8 vCPUs (Intel Xeon).", "r²SCAN+rVV10 forces at displaced structures, for vibrations, in the DFT code (70 atoms): 2,639 s on 8 vCPUs (Intel Xeon).", "r²SCAN+rVV10 single point (70 atoms): 478 s on 8 vCPUs (AMD EPYC).", "rev-vdW-DF2 relaxation (70 atoms): 295 s on 8 vCPUs (Intel Xeon).", "rev-vdW-DF2 single point (70 atoms): 121 s on 8 vCPUs (Intel Xeon).", "vdW-DF2 relaxation (70 atoms): 206 s on 8 vCPUs (AMD EPYC).", "vdW-DF2 single point (70 atoms): 87 s on 8 vCPUs (AMD EPYC).", "RPBE relaxation (70 atoms): 288 s on 8 vCPUs (Intel Xeon).", "RPBE single point (70 atoms): 90 s on 8 vCPUs (AMD EPYC)."]}